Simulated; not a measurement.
{"formula": "Ni2FeRhO6", "space_group": "R3", "property": "lattice thermal conductivity", "of": {"temperature_K": 600}, "method": {"name": "the phonons' Boltzmann equation with three-phonon, four-phonon and isotope scattering but none by electrons or spins, and wave-like tunnelling between branches, on forces from r²SCAN+U", "program": "The DFT code, phono3py 4.13 and FourPhonon 1.3, with our own scripts for the force constants", "known_error": "In our test on six metals, against the lattice's part in published calculations that have the electrons' scattering, three came within 15% and three were about 2 to 4 times too high, and four carbides and nitrides that we checked for their high values were 4 to 9 times too high."}, "notes": ["The crystal is taken as perfectly ordered, and any mixing of its elements on one kind of site, as in a solid solution, would usually lower the conductivity, and greatly if their masses differ widely.", "The conductivity is a mean over directions, for the perfect lattice as it is at 0 K, whether or not that survives to this temperature.", "The force constants were fitted to the forces in 142 randomly displaced supercells, without the long-range forces of Born charges, which need a gap.", "The forces are those of the ferrimagnetic state that was calculated, at 0 K. Heat that the spins carry is left out, and so is their scattering of phonons. That scattering would lower the lattice's part, above all where the spins are disordered.", "The strongest bonds set the cubic forces' share, which says little of a loosely held atom.", "The carriers' medians are weighted by the heat that each mode carries, and that of the free path needn't be the product of the other two. These medians follow whichever modes still carry the heat, so more scattering can raise them.", "Branches are counted from the lowest at each wavevector.", "The phonons' mesh has 1,089 wavevectors, and a listed mode's share of the heat is that of all its equivalent wavevectors together. The modes nearest Γ also stand for the longer waves that the mesh misses, so their shares, and those of the lowest frequencies, depend on the mesh.", "Tunnelling between branches is in the conductivity, and is left out of the shares of the heat and of the medians.", "An element's sites are numbered in the order in which the structure lists them.", "The heat capacity and the diffusivity too are the vibrations' alone.", "The supercells' electrons are smeared by 0.2 eV, which weakens any anomaly that comes from the Fermi surface.", "Wavevectors q are in the reciprocal axes of the conventional cell.", "The remaining notes are on the crystal's structure and ground state.", "r²SCAN+U can choose the wrong magnetic order, or give one to a crystal that really has none."], "caution": "Some of these results are doubtful; see the notes after them.", "structure": {"cell": {"a": 5.031, "c": 13.607}, "sites": [["Ni", "3a", 0, 0, 0], ["Ni", "3a", 0, 0, 0.4944], ["Fe", "3a", 0, 0, 0.203], ["Rh", "3a", 0, 0, 0.6938], ["O", "9b", 0.0314, 0.6698, 0.2649], ["O", "9b", 0.0316, 0.3543, 0.7637]], "relaxed_in": "r²SCAN+U (U = 2.4 eV on Ni and 2.5 eV on Fe)", "starting_structure": "a calculated one from the Alexandria database"}, "values": {"conductivity_W_per_m_K": 6.0, "conductivity_by_axis_W_per_m_K": {"a": 6.1, "b": 6.1, "c": 6.0}, "isotopically_pure_conductivity_W_per_m_K": 6.1, "conductivity_in_100_nm_grains_W_per_m_K": 4.5, "frequency_below_which_heat_is_carried_in_100_nm_grains_cm-1": {"50%": 106, "90%": 227}, "percent_of_heat_by_the_lowest_three_branches_in_100_nm_grains": 79, "lattice_thermal_diffusivity_mm2_per_s": 1.6, "isochoric_heat_capacity_MJ_per_m3_K": 3.88, "heat_carriers": {"median_free_path_nm": 22, "median_speed_km_per_s": 3.6, "median_lifetime_ps": 4.7, "percent_of_heat_capacity_that_carries_half_the_heat": 0.73}, "frequency_below_which_heat_is_carried_cm-1": {"50%": 86, "90%": 207}, "percent_of_heat_by_frequency_cm-1": {"0 to 25": 3, "25 to 50": 21, "50 to 75": 18, "75 to 100": 17, "100 to 125": 15, "125 to 150": 10, "150 to 175": 5, "175 to 200": 2, "200 to 225": 3, "225 to 250": 3, "over 250": 5}, "percent_of_heat_by_branch": {"1": 26, "2": 28, "3": 31, "4": 3, "5": 1, "6": 2, "7 to 30": 10}, "modes_that_carry_the_most_heat": [{"branch": 3, "at": "q = (1/11, 0, 0)", "equivalent_wavevectors": 6, "frequency_cm-1": 50, "speed_km_per_s": 7.1, "lifetime_ps": 22, "percent_of_heat": 7.4}, {"branch": 3, "at": "q = (0, 0, 1/3)", "equivalent_wavevectors": 2, "frequency_cm-1": 55, "speed_km_per_s": 6.7, "lifetime_ps": 31, "percent_of_heat": 4.1}, {"branch": 2, "at": "q = (1/11, 0, 0)", "equivalent_wavevectors": 6, "frequency_cm-1": 28, "speed_km_per_s": 3.9, "lifetime_ps": 36, "percent_of_heat": 3.7}, {"branch": 1, "at": "q = (1/11, 0, 0)", "equivalent_wavevectors": 6, "frequency_cm-1": 24, "speed_km_per_s": 3.5, "lifetime_ps": 32, "percent_of_heat": 2.6}, {"branch": 1, "at": "q = (0, 1/11, 1/3)", "equivalent_wavevectors": 6, "frequency_cm-1": 39, "speed_km_per_s": 3.6, "lifetime_ps": 27, "percent_of_heat": 2.3}, {"branch": 3, "at": "q = (1/11, 1/11, 0)", "equivalent_wavevectors": 6, "frequency_cm-1": 85, "speed_km_per_s": 6.9, "lifetime_ps": 8.8, "percent_of_heat": 2.2}, {"branch": 3, "at": "q = (1/11, 0, 1/3)", "equivalent_wavevectors": 6, "frequency_cm-1": 75, "speed_km_per_s": 6.8, "lifetime_ps": 7.1, "percent_of_heat": 2.2}, {"branch": 2, "at": "q = (0, 1/11, 1/3)", "equivalent_wavevectors": 6, "frequency_cm-1": 41, "speed_km_per_s": 3.8, "lifetime_ps": 19, "percent_of_heat": 1.9}], "heat_capacity_weighted_anharmonic_linewidth_percent_of_frequency": 3.0, "cubic_forces_at_classical_thermal_displacements_percent_of_harmonic": 22, "four_phonon_percent_of_heat_carrying_phonons_scattering": 6, "tunnelling_percent_of_conductivity": 8}, "ground_state": {"method": "r²SCAN+U", "program": "dft", "energy_above_hull_meV_per_atom": 68, "magnetic_order": "ferrimagnetic"}, "notes_on_the_results": {"notes": ["In r²SCAN+U the crystal has no gap, or one of under 0.1 eV. Heat that electrons carry, which is most of a good metal's, is left out, and so is their scattering of phonons. In our test, InAs, InSb and black phosphorus, whose calculated gaps are under 0.1 eV, came within 13% of their measured conductivities. Cu, TiC and θ-TaN came within 15% of the lattice's part in published calculations that have that scattering, but W was 4 times as high. Al was about 2 to 3.5 times as high as published even without it. TiN, HfN, TaC and NbC, which were checked for their high values, were 4 to 9 times as high as published lattice parts.", "The conductivity would be 6% higher without four-phonon scattering, and unchanged in the relaxation-time approximation.", "Our own correction for the longest sound waves, which phono3py's mesh samples poorly, gives 12% of the conductivity.", "The grains' walls are taken to scatter every phonon. The conductivity in grains includes 0.46 W/(m K) of tunnelling, which was calculated again with the walls' scattering added to the modes' widths.", "Tunnelling isn't calculated again for the mean values without four-phonon scattering and with one isotope of each element, but is held at 0.46 W/(m K).", "By the fitted force constants, the lowest optical mode at Γ is 181 cm⁻¹, moving the atoms mostly along c, with 52% of its kinetic energy on Ni (27% on Ni1 and 25% on Ni2), 31% on Fe and 13% on Rh; and the lowest mode of the waves that double the cell, at q = (0, 0, 3/2), is 119 cm⁻¹, moving the atoms mostly perpendicular to c, with 39% of its kinetic energy on Rh, 30% on Ni (28% on Ni1) and 23% on O (12% on O2 and 10% on O1). A mode can be low because its atoms are heavy, so these shares needn't show which atom is held most loosely.", "A separate calculation of its harmonic spectrum, by frozen waves, found no imaginary mode at its own wavevectors.", "The remaining notes are on the crystal's structure and ground state.", "The Fe ions lie on a symmetry axis and, by a rough count from the net moment, may have their d level partly filled, and no run started from a Jahn–Teller distortion that alternates from ion to ion. So r²SCAN+U could have missed a gap that needs such a distortion, or an order of the orbitals or charges.", "The crystal comes out as a metal with its U, which suits insulators: a U favours moments, and an order of charges or orbitals that would open a gap can be missed.", "The ground state leaves out spin–orbit coupling, which is strong on Rh, and can change or remove the moments, and with them the order and any gap."]}, "run_times": {"this_property": ["Drawing of randomly displaced supercells: 2 s on 4 vCPUs (AMD EPYC).", "r²SCAN+U single point, 146 runs (spin-polarised): from 25 s (30 atoms, 60 k-points) to 3.7 min (50 atoms, 98 k-points) on 16 vCPUs, summing to 3.5 h.", "phono3py and FourPhonon, phonon Boltzmann transport with three-phonon scattering and randomly sampled four-phonon processes, after a fit of force constants to given forces (10 atoms, 1,089 three-phonon q-points): 4.7 min on 16 vCPUs (Intel Xeon).", "Together these used 57 vCPU-hours."]}}